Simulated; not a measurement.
{"material": "amorphous Ga₀.₆Ta₀.₄O₁.₉ on 4H-SiC", "family": "amorphous insulators on GaN and silicon carbide", "design": {"channel": "4H-SiC", "host": "Ga", "guest": "Ta", "share": 0.4, "nitrogen": 0}, "what": "one periodic stack of amorphous Ga₀.₆Ta₀.₄O₁.₉ and 4H-SiC(0001), with two interfaces", "formula": "Ga22Ta14C120H24O80Si120", "method": "Quenched from the melt with the learned potential PET-MAD, and partly relaxed in r²SCAN with the channel's inner planes held. The barriers use this stack's line-up, HSE06 edges for the channel, and dielectric-dependent PBE0 edges for the vibrating glass. The channel is two mirrored halves, whose backs are capped with hydrogen and face each other across a gap.", "check_against_measurements": {"summary": "Barriers for holes were compared with 18 photoemission values from three groups, mostly of simple oxides on GaN. A change of insulator within one group's values was 0.63 eV off, against 1.03 eV for predicting no change, but among the metal oxides alone it was hardly better than predicting no change. Barriers for electrons failed the same check (1.6 eV off, no better than no change), and oxynitrides, the interface's own dipole and the other properties are unchecked.", "properties": {"barrier for holes": {"bar": "missed, with an error in a change of 0.63 eV, where 0.5 was allowed and predicting no change gives 1.03", "least_change_taken_as_resolved": "0.65 eV"}}, "failed": {"barrier for electrons": "an error in a change of 1.63 eV, against a bar of 0.50 and 1.60 for predicting no change"}}, "known_limit": "Against 12 measured cases on GaN and SiC, ten of this method's conduction edges were within about 0.8 eV, as often high as low. MgO's was about 3 eV too low, and that of an oxide of Al and Ti 1.5 eV too high. So a change in the barrier for electrons between insulators was no better than predicting none.", "caveats": ["By our own rule, a cell is partly crystallised if its cations' strongest Bragg peak is over half a perfect crystal's. Glassy ones have 0.15 to 0.4 of it, and some lie between.", "The hybrid's gaps of these glasses can miss those of real films by about 2 eV either way. Silica's is 9.9 eV against a measured 8.9 (Afanas'ev and Stesmans, 2000), and MgO's barriers on GaN are 2.3 eV for holes and 0.1 for electrons, against a measured 1.2 and 2.8 (Supardan and colleagues, 2019)."], "quench_ps": 13.8, "partly_crystallised": false, "strongest_bragg_peak_of_the_cations": 0.401, "barriers_ev": {"electrons": 0.375, "holes": 2.381}, "r2scan_gap_at_one_k_point_ev": 1.973, "largest_force_left_ev_angstrom": 0.085, "structure_from_learned_potential": {"lattice_angstrom": [[9.228, 5.328, 0.0], [-9.228, 5.328, 0.0], [0.0, 0.0, 46.16]], "sites_fractional": [["Si", 0.0002, 0.5056, 0.5929], ["Si", 0.1637, 0.8381, 0.5941], ["Si", 0.0024, 0.0073, 0.5936], ["Si", 0.1652, 0.3367, 0.5924], ["Si", 0.3324, 0.6734, 0.5938], ["Si", 0.3338, 0.1721, 0.5942], ["Si", 0.5016, 0.5057, 0.5947], ["Si", 0.6705, 0.8367, 0.5943], ["Si", 0.5009, 0.0006, 0.5946], ["Si", 0.6653, 0.3368, 0.5931], ["Si", 0.8305, 0.6693, 0.5937], ["Si", 0.8297, 0.173, 0.5942], ["C", 0.1659, 0.6723, 0.5799], ["C", 0.3327, 0.0026, 0.5813], ["C", 0.1683, 0.1716, 0.5796], ["C", 0.3342, 0.5051, 0.581], ["C", 0.5025, 0.8355, 0.5805], ["C", 0.4997, 0.3383, 0.5802], ["C", 0.6662, 0.6697, 0.58], ["C", 0.8338, 0.0058, 0.581], ["C", 0.6631, 0.1695, 0.58], ["C", 0.8324, 0.503, 0.58], ["C", 0.9978, 0.8365, 0.5804], ["C", 0.9988, 0.3376, 0.5799], ["Si", 0.1666, 0.6679, 0.5391], ["Si", 0.3332, 0.0003, 0.5398], ["Si", 0.167, 0.1674, 0.539], ["Si", 0.3339, 0.5011, 0.5395], ["Si", 0.5007, 0.8337, 0.5395], ["Si", 0.4998, 0.3342, 0.5393], ["Si", 0.6664, 0.667, 0.5392], ["Si", 0.8331, 0.001, 0.5396], ["Si", 0.6658, 0.1669, 0.5393], ["Si", 0.8331, 0.5004, 0.5391], ["Si", 0.9996, 0.8337, 0.5393], ["Si", 0.9995, 0.3338, 0.5391], ["C", 0.1667, 0.5, 0.5256], ["C", 0.3333, 0.8333, 0.5256], ["C", 0.1667, 1.0, 0.5256], ["C", 0.3333, 0.3333, 0.5256], ["C", 0.5, 0.6667, 0.5256], ["C", 0.5, 0.1667, 0.5256], ["C", 0.6667, 0.5, 0.5256], ["C", 0.8333, 0.8333, 0.5256], ["C", 0.6667, 1.0, 0.5256], ["C", 0.8333, 0.3333, 0.5256], ["C", 0.0, 0.6667, 0.5256], ["C", 0.0, 0.1667, 0.5256], ["Si", 0.1667, 0.5, 0.4846], ["Si", 0.3333, 0.8333, 0.4846], ["Si", 0.1667, 1.0, 0.4846], ["Si", 0.3333, 0.3333, 0.4846], ["Si", 0.5, 0.6667, 0.4846], ["Si", 0.5, 0.1667, 0.4846], ["Si", 0.6667, 0.5, 0.4846], ["Si", 0.8333, 0.8333, 0.4846], ["Si", 0.6667, 1.0, 0.4846], ["Si", 0.8333, 0.3333, 0.4846], ["Si", 0.0, 0.6667, 0.4846], ["Si", 0.0, 0.1667, 0.4846], ["C", 0.1667, 0.6667, 0.4709], ["C", 0.3333, 0.0, 0.4709], ["C", 0.1667, 0.1667, 0.4709], ["C", 0.3333, 0.5, 0.4709], ["C", 0.5, 0.8333, 0.4709], ["C", 0.5, 0.3333, 0.4709], ["C", 0.6667, 0.6667, 0.4709], ["C", 0.8333, 0.0, 0.4709], ["C", 0.6667, 0.1667, 0.4709], ["C", 0.8333, 0.5, 0.4709], ["C", 0.0, 0.8333, 0.4709], ["C", 0.0, 0.3333, 0.4709], ["Si", 0.1667, 0.6667, 0.43], ["Si", 0.3333, 0.0, 0.43], ["Si", 0.1667, 0.1667, 0.43], ["Si", 0.3333, 0.5, 0.43], ["Si", 0.5, 0.8333, 0.43], ["Si", 0.5, 0.3333, 0.43], ["Si", 0.6667, 0.6667, 0.43], ["Si", 0.8333, 0.0, 0.43], ["Si", 0.6667, 0.1667, 0.43], ["Si", 0.8333, 0.5, 0.43], ["Si", 0.0, 0.8333, 0.43], ["Si", 0.0, 0.3333, 0.43], ["C", 1.0, 0.5, 0.4165], ["C", 0.1667, 0.8333, 0.4165], ["C", 0.0, 0.0, 0.4165], ["C", 0.1667, 0.3333, 0.4165], ["C", 0.3333, 0.6667, 0.4165], ["C", 0.3333, 0.1667, 0.4165], ["C", 0.5, 0.5, 0.4165], ["C", 0.6667, 0.8333, 0.4165], ["C", 0.5, 1.0, 0.4165], ["C", 0.6667, 0.3333, 0.4165], ["C", 0.8333, 0.6667, 0.4165], ["C", 0.8333, 0.1667, 0.4165], ["Si", 1.0, 0.5, 0.3755], ["Si", 0.1667, 0.8333, 0.3755], ["Si", 0.0, 0.0, 0.3755], ["Si", 0.1667, 0.3333, 0.3755], ["Si", 0.3333, 0.6667, 0.3755], ["Si", 0.3333, 0.1667, 0.3755], ["Si", 0.5, 0.5, 0.3755], ["Si", 0.6667, 0.8333, 0.3755], ["Si", 0.5, 1.0, 0.3755], ["Si", 0.6667, 0.3333, 0.3755], ["Si", 0.8333, 0.6667, 0.3755], ["Si", 0.8333, 0.1667, 0.3755], ["C", 0.1667, 0.6667, 0.3618], ["C", 0.3333, 0.0, 0.3618], ["C", 0.1667, 0.1667, 0.3618], ["C", 0.3333, 0.5, 0.3618], ["C", 0.5, 0.8333, 0.3618], ["C", 0.5, 0.3333, 0.3618], ["C", 0.6667, 0.6667, 0.3618], ["C", 0.8333, 0.0, 0.3618], ["C", 0.6667, 0.1667, 0.3618], ["C", 0.8333, 0.5, 0.3618], ["C", 0.0, 0.8333, 0.3618], ["C", 0.0, 0.3333, 0.3618], ["H", 0.1667, 0.6667, 0.3387], ["H", 0.3333, 0.0, 0.3387], ["H", 0.1667, 0.1667, 0.3387], ["H", 0.3333, 0.5, 0.3387], ["H", 0.5, 0.8333, 0.3387], ["H", 0.5, 0.3333, 0.3387], ["H", 0.6667, 0.6667, 0.3387], ["H", 0.8333, 0.0, 0.3387], ["H", 0.6667, 0.1667, 0.3387], ["H", 0.8333, 0.5, 0.3387], ["H", 0.0, 0.8333, 0.3387], ["H", 0.0, 0.3333, 0.3387], ["Si", 0.9991, 0.499, 0.9992], ["Si", 0.1661, 0.8336, 0.0002], ["Si", 0.0006, 0.0007, 0.9995], ["Si", 0.1685, 0.336, 0.9989], ["Si", 0.3319, 0.6672, 0.9995], ["Si", 0.3301, 0.1643, 0.0004], ["Si", 0.5007, 0.5042, 0.9998], ["Si", 0.6679, 0.8339, 0.9996], ["Si", 0.4993, 0.9988, 1.0], ["Si", 0.6608, 0.3325, 0.9977], ["Si", 0.8367, 0.6702, 0.9998], ["Si", 0.8352, 0.1689, 0.9999], ["C", 0.1655, 0.6664, 0.0133], ["C", 0.3328, 0.9986, 0.014], ["C", 0.1647, 0.1679, 0.0133], ["C", 0.3336, 0.5018, 0.0133], ["C", 0.5002, 0.832, 0.0131], ["C", 0.4979, 0.3349, 0.0131], ["C", 0.6684, 0.6682, 0.0135], ["C", 0.8332, 0.0008, 0.0132], ["C", 0.6669, 0.1684, 0.0126], ["C", 0.8315, 0.499, 0.0121], ["C", 0.0016, 0.8356, 0.0139], ["C", 0.0012, 0.3347, 0.0133], ["Si", 0.1664, 0.6665, 0.0543], ["Si", 0.3331, 0.9995, 0.0546], ["Si", 0.1661, 0.167, 0.0542], ["Si", 0.3333, 0.5001, 0.0543], ["Si", 0.5, 0.8329, 0.0543], ["Si", 0.4999, 0.3338, 0.0541], ["Si", 0.6669, 0.6669, 0.0544], ["Si", 0.8333, 0.0001, 0.0543], ["Si", 0.6668, 0.1674, 0.054], ["Si", 0.8327, 0.4994, 0.0538], ["Si", 0.0005, 0.8339, 0.0546], ["Si", 0.0003, 0.3336, 0.0543], ["C", 0.1667, 0.5, 0.0681], ["C", 0.3333, 0.8333, 0.0681], ["C", 0.1667, 1.0, 0.0681], ["C", 0.3333, 0.3333, 0.0681], ["C", 0.5, 0.6667, 0.0681], ["C", 0.5, 0.1667, 0.0681], ["C", 0.6667, 0.5, 0.0681], ["C", 0.8333, 0.8333, 0.0681], ["C", 0.6667, 1.0, 0.0681], ["C", 0.8333, 0.3333, 0.0681], ["C", 0.0, 0.6667, 0.0681], ["C", 0.0, 0.1667, 0.0681], ["Si", 0.1667, 0.5, 0.1091], ["Si", 0.3333, 0.8333, 0.1091], ["Si", 0.1667, 1.0, 0.1091], ["Si", 0.3333, 0.3333, 0.1091], ["Si", 0.5, 0.6667, 0.1091], ["Si", 0.5, 0.1667, 0.1091], ["Si", 0.6667, 0.5, 0.1091], ["Si", 0.8333, 0.8333, 0.1091], ["Si", 0.6667, 1.0, 0.1091], ["Si", 0.8333, 0.3333, 0.1091], ["Si", 0.0, 0.6667, 0.1091], ["Si", 0.0, 0.1667, 0.1091], ["C", 0.1667, 0.6667, 0.1228], ["C", 0.3333, 0.0, 0.1228], ["C", 0.1667, 0.1667, 0.1228], ["C", 0.3333, 0.5, 0.1228], ["C", 0.5, 0.8333, 0.1228], ["C", 0.5, 0.3333, 0.1228], ["C", 0.6667, 0.6667, 0.1228], ["C", 0.8333, 0.0, 0.1228], ["C", 0.6667, 0.1667, 0.1228], ["C", 0.8333, 0.5, 0.1228], ["C", 0.0, 0.8333, 0.1228], ["C", 0.0, 0.3333, 0.1228], ["Si", 0.1667, 0.6667, 0.1637], ["Si", 0.3333, 0.0, 0.1637], ["Si", 0.1667, 0.1667, 0.1637], ["Si", 0.3333, 0.5, 0.1637], ["Si", 0.5, 0.8333, 0.1637], ["Si", 0.5, 0.3333, 0.1637], ["Si", 0.6667, 0.6667, 0.1637], ["Si", 0.8333, 0.0, 0.1637], ["Si", 0.6667, 0.1667, 0.1637], ["Si", 0.8333, 0.5, 0.1637], ["Si", 0.0, 0.8333, 0.1637], ["Si", 0.0, 0.3333, 0.1637], ["C", 1.0, 0.5, 0.1772], ["C", 0.1667, 0.8333, 0.1772], ["C", 0.0, 0.0, 0.1772], ["C", 0.1667, 0.3333, 0.1772], ["C", 0.3333, 0.6667, 0.1772], ["C", 0.3333, 0.1667, 0.1772], ["C", 0.5, 0.5, 0.1772], ["C", 0.6667, 0.8333, 0.1772], ["C", 0.5, 1.0, 0.1772], ["C", 0.6667, 0.3333, 0.1772], ["C", 0.8333, 0.6667, 0.1772], ["C", 0.8333, 0.1667, 0.1772], ["Si", 1.0, 0.5, 0.2182], ["Si", 0.1667, 0.8333, 0.2182], ["Si", 0.0, 0.0, 0.2182], ["Si", 0.1667, 0.3333, 0.2182], ["Si", 0.3333, 0.6667, 0.2182], ["Si", 0.3333, 0.1667, 0.2182], ["Si", 0.5, 0.5, 0.2182], ["Si", 0.6667, 0.8333, 0.2182], ["Si", 0.5, 1.0, 0.2182], ["Si", 0.6667, 0.3333, 0.2182], ["Si", 0.8333, 0.6667, 0.2182], ["Si", 0.8333, 0.1667, 0.2182], ["C", 0.1667, 0.6667, 0.2319], ["C", 0.3333, 0.0, 0.2319], ["C", 0.1667, 0.1667, 0.2319], ["C", 0.3333, 0.5, 0.2319], ["C", 0.5, 0.8333, 0.2319], ["C", 0.5, 0.3333, 0.2319], ["C", 0.6667, 0.6667, 0.2319], ["C", 0.8333, 0.0, 0.2319], ["C", 0.6667, 0.1667, 0.2319], ["C", 0.8333, 0.5, 0.2319], ["C", 0.0, 0.8333, 0.2319], ["C", 0.0, 0.3333, 0.2319], ["H", 0.1667, 0.6667, 0.255], ["H", 0.3333, 0.0, 0.255], ["H", 0.1667, 0.1667, 0.255], ["H", 0.3333, 0.5, 0.255], ["H", 0.5, 0.8333, 0.255], ["H", 0.5, 0.3333, 0.255], ["H", 0.6667, 0.6667, 0.255], ["H", 0.8333, 0.0, 0.255], ["H", 0.6667, 0.1667, 0.255], ["H", 0.8333, 0.5, 0.255], ["H", 0.0, 0.8333, 0.255], ["H", 0.0, 0.3333, 0.255], ["O", 0.8251, 0.1923, 0.6284], ["O", 0.9981, 0.6472, 0.676], ["O", 0.9345, 0.1695, 0.6761], ["O", 0.4758, 0.2707, 0.6858], ["O", 0.1489, 0.5002, 0.9195], ["O", 0.6989, 0.2219, 0.8457], ["Ta", 0.1082, 0.3268, 0.6666], ["Ga", 0.6893, 0.6777, 0.944], ["O", 0.8922, 0.8374, 0.6745], ["Ga", 0.8323, 0.5097, 0.6505], ["O", 0.1531, 0.5179, 0.6787], ["O", 0.9937, 0.9931, 0.9639], ["Ga", 0.424, 0.1682, 0.7616], ["O", 0.3868, 0.0001, 0.7382], ["O", 0.1758, 0.3515, 0.9634], ["O", 0.7272, 0.0825, 0.7437], ["O", 0.7111, 0.7741, 0.7066], ["Ga", 0.4988, 0.9443, 0.9288], ["O", 0.7998, 0.8081, 0.7558], ["Ta", 0.4981, 0.5955, 0.8182], ["O", 0.1404, 0.0072, 0.6904], ["O", 0.9906, 0.3511, 0.7192], ["O", 0.0144, 0.8762, 0.8105], ["Ga", 0.0213, 0.8578, 0.9355], ["O", 0.4813, 0.4827, 0.8518], ["Ga", 0.289, 0.1803, 0.7018], ["O", 0.3191, 0.1501, 0.9659], ["O", 0.8697, 0.3315, 0.7737], ["O", 0.6815, 0.8264, 0.63], ["O", 0.6797, 0.0018, 0.9157], ["Ga", 0.6134, 0.4153, 0.7113], ["O", 0.3934, 0.3114, 0.9161], ["O", 0.6809, 0.5311, 0.6763], ["O", 0.3427, 0.1849, 0.6294], ["O", 0.8563, 0.8589, 0.9197], ["O", 0.4107, 0.6936, 0.8347], ["O", 0.6989, 0.7023, 0.819], ["O", 0.8277, 0.3702, 0.6778], ["O", 0.6077, 0.0311, 0.6836], ["Ta", 0.8468, 0.0179, 0.9349], ["Ta", 0.5134, 0.4687, 0.8922], ["Ga", 0.482, 0.865, 0.6582], ["O", 0.5043, 0.5277, 0.9639], ["O", 0.6418, 0.3269, 0.9626], ["O", 0.1023, 0.286, 0.7687], ["Ta", 0.5764, 0.6938, 0.743], ["O", 0.8191, 0.6609, 0.6296], ["Ga", 0.2939, 0.383, 0.7582], ["O", 0.6157, 0.3514, 0.8833], ["O", 0.0434, 0.8301, 0.7352], ["O", 0.8317, 0.5059, 0.7299], ["O", 0.495, 0.9941, 0.9654], ["O", 0.0004, 0.5231, 0.6287], ["Ga", 0.0704, 0.9274, 0.6544], ["Ta", 0.6687, 0.2145, 0.8861], ["O", 0.1598, 0.3398, 0.6279], ["O", 0.8343, 0.3118, 0.9078], ["Ta", 0.9295, 0.2153, 0.7484], ["Ga", 0.5268, 0.1708, 0.8275], ["O", 0.3222, 0.6889, 0.6288], ["Ga", 0.4289, 0.8629, 0.8424], ["O", 0.2313, 0.8454, 0.8519], ["O", 0.9711, 0.0721, 0.7293], ["O", 0.5734, 0.2784, 0.7928], ["O", 0.1511, 0.818, 0.9643], ["O", 0.2836, 0.0854, 0.7898], ["O", 0.4876, 0.8068, 0.7264], ["Ga", 0.5579, 0.0041, 0.7237], ["O", 0.1512, 0.835, 0.631], ["Ta", 0.6825, 0.7097, 0.6633], ["O", 0.8296, 0.5789, 0.7867], ["Ta", 0.1528, 0.6675, 0.9352], ["O", 0.9875, 0.1765, 0.9168], ["O", 0.5114, 0.9953, 0.6294], ["O", 0.0194, 0.0189, 0.6283], ["O", 0.4396, 0.9832, 0.8129], ["O", 0.3123, 0.7962, 0.6795], ["O", 0.6661, 0.3518, 0.6294], ["Ga", 0.7684, 0.1778, 0.666], ["O", 0.591, 0.5225, 0.7401], ["O", 0.678, 0.8348, 0.9634], ["O", 0.6018, 0.2756, 0.7385], ["O", 0.3242, 0.2412, 0.7397], ["O", 0.6858, 0.5867, 0.9109], ["Ta", 0.7456, 0.402, 0.7697], ["O", 0.1905, 0.7863, 0.7842], ["Ga", 0.8426, 0.7572, 0.7927], ["Ta", 0.9235, 0.8875, 0.7185], ["O", 0.1662, 0.9766, 0.907], ["O", 0.8526, 0.1714, 0.9642], ["O", 0.3685, 0.1311, 0.8539], ["O", 0.537, 0.7176, 0.7798], ["O", 0.3947, 0.4421, 0.792], ["Ga", 0.1676, 0.6811, 0.6516], ["O", 0.3213, 0.6626, 0.9635], ["O", 0.2498, 0.3142, 0.685], ["O", 0.3606, 0.5401, 0.7313], ["O", 0.0062, 0.4975, 0.9634], ["O", 0.5032, 0.9855, 0.8734], ["Ga", 0.4959, 0.337, 0.648], ["O", 0.4308, 0.5756, 0.9093], ["O", 0.4842, 0.1119, 0.9138], ["O", 0.5067, 0.7066, 0.6725], ["O", 0.8432, 0.687, 0.9646], ["O", 0.1606, 0.6551, 0.7269], ["Ga", 0.2098, 0.8301, 0.7457], ["Ta", 0.3114, 0.9897, 0.8837], ["Ga", 0.3256, 0.6613, 0.7058], ["O", 0.3166, 0.8223, 0.9137], ["Ga", 0.9792, 0.3355, 0.9342], ["O", 0.5149, 0.5084, 0.6309], ["Ta", 0.9816, 0.5212, 0.7071], ["Ga", 0.3228, 0.5005, 0.9417], ["O", 0.0165, 0.6912, 0.9172], ["Ta", 0.2055, 0.9174, 0.8116], ["Ga", 0.4711, 0.2388, 0.9419]]}, "structure_after_r2scan": {"lattice_angstrom": [[9.228, 5.328, 0.0], [-9.228, 5.328, 0.0], [0.0, 0.0, 46.16]], "sites_fractional": [["Si", 0.0004, 0.5014, 0.5924], ["Si", 0.1642, 0.8335, 0.5942], ["Si", 0.0033, 0.0036, 0.5939], ["Si", 0.1654, 0.3325, 0.5924], ["Si", 0.3331, 0.6696, 0.5934], ["Si", 0.3339, 0.1681, 0.5941], ["Si", 0.5021, 0.5017, 0.5946], ["Si", 0.6703, 0.8323, 0.5946], ["Si", 0.5021, 0.9972, 0.5948], ["Si", 0.6655, 0.3325, 0.5928], ["Si", 0.8307, 0.6646, 0.5937], ["Si", 0.8319, 0.1701, 0.594], ["C", 0.1665, 0.6687, 0.5798], ["C", 0.3334, 0.9991, 0.5816], ["C", 0.1684, 0.1679, 0.5796], ["C", 0.3345, 0.5016, 0.5812], ["C", 0.503, 0.8323, 0.5805], ["C", 0.5001, 0.3348, 0.5802], ["C", 0.6667, 0.6663, 0.5802], ["C", 0.8342, 0.002, 0.5813], ["C", 0.6642, 0.1659, 0.5801], ["C", 0.8326, 0.4993, 0.5799], ["C", 0.9982, 0.8328, 0.5807], ["C", 0.9999, 0.3345, 0.5797], ["Si", 0.1667, 0.6673, 0.539], ["Si", 0.3333, 0.9996, 0.5398], ["Si", 0.167, 0.1667, 0.539], ["Si", 0.334, 0.5004, 0.5395], ["Si", 0.5009, 0.8332, 0.5394], ["Si", 0.4998, 0.3336, 0.5392], ["Si", 0.6664, 0.6665, 0.5392], ["Si", 0.8332, 0.0002, 0.5397], ["Si", 0.6658, 0.1662, 0.5393], ["Si", 0.833, 0.4998, 0.539], ["Si", 0.9996, 0.8331, 0.5394], ["Si", 0.9997, 0.3333, 0.539], ["C", 0.1667, 0.5, 0.5256], ["C", 0.3333, 0.8333, 0.5256], ["C", 0.1667, 1.0, 0.5256], ["C", 0.3333, 0.3333, 0.5256], ["C", 0.5, 0.6667, 0.5256], ["C", 0.5, 0.1667, 0.5256], ["C", 0.6667, 0.5, 0.5256], ["C", 0.8333, 0.8333, 0.5256], ["C", 0.6667, 1.0, 0.5256], ["C", 0.8333, 0.3333, 0.5256], ["C", 0.0, 0.6667, 0.5256], ["C", 0.0, 0.1667, 0.5256], ["Si", 0.1667, 0.5, 0.4846], ["Si", 0.3333, 0.8333, 0.4846], ["Si", 0.1667, 1.0, 0.4846], ["Si", 0.3333, 0.3333, 0.4846], ["Si", 0.5, 0.6667, 0.4846], ["Si", 0.5, 0.1667, 0.4846], ["Si", 0.6667, 0.5, 0.4846], ["Si", 0.8333, 0.8333, 0.4846], ["Si", 0.6667, 1.0, 0.4846], ["Si", 0.8333, 0.3333, 0.4846], ["Si", 0.0, 0.6667, 0.4846], ["Si", 0.0, 0.1667, 0.4846], ["C", 0.1667, 0.6667, 0.4709], ["C", 0.3333, 0.0, 0.4709], ["C", 0.1667, 0.1667, 0.4709], ["C", 0.3333, 0.5, 0.4709], ["C", 0.5, 0.8333, 0.4709], ["C", 0.5, 0.3333, 0.4709], ["C", 0.6667, 0.6667, 0.4709], ["C", 0.8333, 0.0, 0.4709], ["C", 0.6667, 0.1667, 0.4709], ["C", 0.8333, 0.5, 0.4709], ["C", 0.0, 0.8333, 0.4709], ["C", 0.0, 0.3333, 0.4709], ["Si", 0.1667, 0.6667, 0.43], ["Si", 0.3333, 0.0, 0.43], ["Si", 0.1667, 0.1667, 0.43], ["Si", 0.3333, 0.5, 0.43], ["Si", 0.5, 0.8333, 0.43], ["Si", 0.5, 0.3333, 0.43], ["Si", 0.6667, 0.6667, 0.43], ["Si", 0.8333, 0.0, 0.43], ["Si", 0.6667, 0.1667, 0.43], ["Si", 0.8333, 0.5, 0.43], ["Si", 0.0, 0.8333, 0.43], ["Si", 0.0, 0.3333, 0.43], ["C", 1.0, 0.5, 0.4165], ["C", 0.1667, 0.8333, 0.4165], ["C", 0.0, 0.0, 0.4165], ["C", 0.1667, 0.3333, 0.4165], ["C", 0.3333, 0.6667, 0.4165], ["C", 0.3333, 0.1667, 0.4165], ["C", 0.5, 0.5, 0.4165], ["C", 0.6667, 0.8333, 0.4165], ["C", 0.5, 1.0, 0.4165], ["C", 0.6667, 0.3333, 0.4165], ["C", 0.8333, 0.6667, 0.4165], ["C", 0.8333, 0.1667, 0.4165], ["Si", 1.0, 0.5, 0.3755], ["Si", 0.1667, 0.8333, 0.3755], ["Si", 0.0, 0.0, 0.3755], ["Si", 0.1667, 0.3333, 0.3755], ["Si", 0.3333, 0.6667, 0.3755], ["Si", 0.3333, 0.1667, 0.3755], ["Si", 0.5, 0.5, 0.3755], ["Si", 0.6667, 0.8333, 0.3755], ["Si", 0.5, 1.0, 0.3755], ["Si", 0.6667, 0.3333, 0.3755], ["Si", 0.8333, 0.6667, 0.3755], ["Si", 0.8333, 0.1667, 0.3755], ["C", 0.1667, 0.6667, 0.3618], ["C", 0.3333, 0.0, 0.3618], ["C", 0.1667, 0.1667, 0.3618], ["C", 0.3333, 0.5, 0.3618], ["C", 0.5, 0.8333, 0.3618], ["C", 0.5, 0.3333, 0.3618], ["C", 0.6667, 0.6667, 0.3618], ["C", 0.8333, 0.0, 0.3618], ["C", 0.6667, 0.1667, 0.3618], ["C", 0.8333, 0.5, 0.3618], ["C", 0.0, 0.8333, 0.3618], ["C", 0.0, 0.3333, 0.3618], ["H", 0.1667, 0.6667, 0.3387], ["H", 0.3333, 0.0, 0.3387], ["H", 0.1667, 0.1667, 0.3387], ["H", 0.3333, 0.5, 0.3387], ["H", 0.5, 0.8333, 0.3387], ["H", 0.5, 0.3333, 0.3387], ["H", 0.6667, 0.6667, 0.3387], ["H", 0.8333, 0.0, 0.3387], ["H", 0.6667, 0.1667, 0.3387], ["H", 0.8333, 0.5, 0.3387], ["H", 0.0, 0.8333, 0.3387], ["H", 0.0, 0.3333, 0.3387], ["Si", 0.9985, 0.4975, 0.9996], ["Si", 0.1654, 0.8319, 0.0005], ["Si", 0.0005, 0.9989, 1.0], ["Si", 0.1677, 0.3344, 0.9994], ["Si", 0.3318, 0.6661, 0.9998], ["Si", 0.3298, 0.1628, 0.0006], ["Si", 0.4999, 0.5025, 0.0], ["Si", 0.6679, 0.8325, 0.9998], ["Si", 0.4991, 0.9977, 0.0], ["Si", 0.6609, 0.331, 0.9981], ["Si", 0.8357, 0.6679, 0.0002], ["Si", 0.8353, 0.1671, 0.0002], ["C", 0.1654, 0.6652, 0.0134], ["C", 0.3326, 0.9973, 0.014], ["C", 0.1648, 0.1666, 0.0133], ["C", 0.3331, 0.5006, 0.0134], ["C", 0.5002, 0.8312, 0.013], ["C", 0.4976, 0.3336, 0.0131], ["C", 0.6678, 0.6666, 0.0136], ["C", 0.8331, 0.9994, 0.0133], ["C", 0.6669, 0.1668, 0.0126], ["C", 0.8313, 0.4976, 0.0123], ["C", 0.0011, 0.8338, 0.014], ["C", 0.0006, 0.3332, 0.0135], ["Si", 0.1664, 0.6663, 0.0544], ["Si", 0.333, 0.9992, 0.0545], ["Si", 0.1661, 0.1668, 0.0543], ["Si", 0.3332, 0.4999, 0.0544], ["Si", 0.5, 0.8327, 0.0542], ["Si", 0.4997, 0.3336, 0.0541], ["Si", 0.6668, 0.6665, 0.0545], ["Si", 0.8332, 0.9998, 0.0544], ["Si", 0.6668, 0.167, 0.054], ["Si", 0.8326, 0.4991, 0.0539], ["Si", 0.0004, 0.8336, 0.0546], ["Si", 0.0001, 0.3333, 0.0544], ["C", 0.1667, 0.5, 0.0681], ["C", 0.3333, 0.8333, 0.0681], ["C", 0.1667, 1.0, 0.0681], ["C", 0.3333, 0.3333, 0.0681], ["C", 0.5, 0.6667, 0.0681], ["C", 0.5, 0.1667, 0.0681], ["C", 0.6667, 0.5, 0.0681], ["C", 0.8333, 0.8333, 0.0681], ["C", 0.6667, 1.0, 0.0681], ["C", 0.8333, 0.3333, 0.0681], ["C", 0.0, 0.6667, 0.0681], ["C", 0.0, 0.1667, 0.0681], ["Si", 0.1667, 0.5, 0.1091], ["Si", 0.3333, 0.8333, 0.1091], ["Si", 0.1667, 1.0, 0.1091], ["Si", 0.3333, 0.3333, 0.1091], ["Si", 0.5, 0.6667, 0.1091], ["Si", 0.5, 0.1667, 0.1091], ["Si", 0.6667, 0.5, 0.1091], ["Si", 0.8333, 0.8333, 0.1091], ["Si", 0.6667, 1.0, 0.1091], ["Si", 0.8333, 0.3333, 0.1091], ["Si", 0.0, 0.6667, 0.1091], ["Si", 0.0, 0.1667, 0.1091], ["C", 0.1667, 0.6667, 0.1228], ["C", 0.3333, 0.0, 0.1228], ["C", 0.1667, 0.1667, 0.1228], ["C", 0.3333, 0.5, 0.1228], ["C", 0.5, 0.8333, 0.1228], ["C", 0.5, 0.3333, 0.1228], ["C", 0.6667, 0.6667, 0.1228], ["C", 0.8333, 0.0, 0.1228], ["C", 0.6667, 0.1667, 0.1228], ["C", 0.8333, 0.5, 0.1228], ["C", 0.0, 0.8333, 0.1228], ["C", 0.0, 0.3333, 0.1228], ["Si", 0.1667, 0.6667, 0.1637], ["Si", 0.3333, 0.0, 0.1637], ["Si", 0.1667, 0.1667, 0.1637], ["Si", 0.3333, 0.5, 0.1637], ["Si", 0.5, 0.8333, 0.1637], ["Si", 0.5, 0.3333, 0.1637], ["Si", 0.6667, 0.6667, 0.1637], ["Si", 0.8333, 0.0, 0.1637], ["Si", 0.6667, 0.1667, 0.1637], ["Si", 0.8333, 0.5, 0.1637], ["Si", 0.0, 0.8333, 0.1637], ["Si", 0.0, 0.3333, 0.1637], ["C", 1.0, 0.5, 0.1772], ["C", 0.1667, 0.8333, 0.1772], ["C", 0.0, 0.0, 0.1772], ["C", 0.1667, 0.3333, 0.1772], ["C", 0.3333, 0.6667, 0.1772], ["C", 0.3333, 0.1667, 0.1772], ["C", 0.5, 0.5, 0.1772], ["C", 0.6667, 0.8333, 0.1772], ["C", 0.5, 1.0, 0.1772], ["C", 0.6667, 0.3333, 0.1772], ["C", 0.8333, 0.6667, 0.1772], ["C", 0.8333, 0.1667, 0.1772], ["Si", 1.0, 0.5, 0.2182], ["Si", 0.1667, 0.8333, 0.2182], ["Si", 0.0, 0.0, 0.2182], ["Si", 0.1667, 0.3333, 0.2182], ["Si", 0.3333, 0.6667, 0.2182], ["Si", 0.3333, 0.1667, 0.2182], ["Si", 0.5, 0.5, 0.2182], ["Si", 0.6667, 0.8333, 0.2182], ["Si", 0.5, 1.0, 0.2182], ["Si", 0.6667, 0.3333, 0.2182], ["Si", 0.8333, 0.6667, 0.2182], ["Si", 0.8333, 0.1667, 0.2182], ["C", 0.1667, 0.6667, 0.2319], ["C", 0.3333, 0.0, 0.2319], ["C", 0.1667, 0.1667, 0.2319], ["C", 0.3333, 0.5, 0.2319], ["C", 0.5, 0.8333, 0.2319], ["C", 0.5, 0.3333, 0.2319], ["C", 0.6667, 0.6667, 0.2319], ["C", 0.8333, 0.0, 0.2319], ["C", 0.6667, 0.1667, 0.2319], ["C", 0.8333, 0.5, 0.2319], ["C", 0.0, 0.8333, 0.2319], ["C", 0.0, 0.3333, 0.2319], ["H", 0.1667, 0.6667, 0.255], ["H", 0.3333, 0.0, 0.255], ["H", 0.1667, 0.1667, 0.255], ["H", 0.3333, 0.5, 0.255], ["H", 0.5, 0.8333, 0.255], ["H", 0.5, 0.3333, 0.255], ["H", 0.6667, 0.6667, 0.255], ["H", 0.8333, 0.0, 0.255], ["H", 0.6667, 0.1667, 0.255], ["H", 0.8333, 0.5, 0.255], ["H", 0.0, 0.8333, 0.255], ["H", 0.0, 0.3333, 0.255], ["O", 0.8357, 0.1939, 0.6284], ["O", 0.9951, 0.6282, 0.6764], ["O", 0.9181, 0.1347, 0.6755], ["O", 0.4697, 0.2559, 0.6851], ["O", 0.1448, 0.4956, 0.9197], ["O", 0.7003, 0.2135, 0.8458], ["Ta", 0.0895, 0.297, 0.6657], ["Ga", 0.6892, 0.6738, 0.9446], ["O", 0.8898, 0.8201, 0.6737], ["Ga", 0.8321, 0.4952, 0.6501], ["O", 0.1472, 0.4944, 0.6772], ["O", 0.9944, 0.99, 0.9642], ["Ga", 0.4226, 0.1401, 0.7604], ["O", 0.387, 0.9719, 0.7378], ["O", 0.1734, 0.3493, 0.9637], ["O", 0.7272, 0.054, 0.7427], ["O", 0.7096, 0.7468, 0.706], ["Ga", 0.5005, 0.9377, 0.9293], ["O", 0.8006, 0.7801, 0.755], ["Ta", 0.4983, 0.5765, 0.8176], ["O", 0.139, 0.982, 0.6903], ["O", 0.9899, 0.3233, 0.7172], ["O", 0.0159, 0.8439, 0.8095], ["Ga", 0.0256, 0.8567, 0.9359], ["O", 0.4775, 0.4662, 0.8514], ["Ga", 0.2832, 0.1594, 0.701], ["O", 0.319, 0.148, 0.966], ["O", 0.8678, 0.3039, 0.7722], ["O", 0.6768, 0.8167, 0.6306], ["O", 0.6814, 0.9963, 0.9164], ["Ga", 0.6109, 0.3918, 0.7109], ["O", 0.3967, 0.3001, 0.9159], ["O", 0.6777, 0.5117, 0.6757], ["O", 0.3428, 0.1789, 0.6294], ["O", 0.862, 0.857, 0.9198], ["O", 0.421, 0.6838, 0.8342], ["O", 0.699, 0.6741, 0.8181], ["O", 0.828, 0.3506, 0.6768], ["O", 0.6022, 0.0065, 0.6832], ["Ta", 0.8503, 0.014, 0.935], ["Ta", 0.5101, 0.4578, 0.8924], ["Ga", 0.4762, 0.8458, 0.6565], ["O", 0.5026, 0.5264, 0.964], ["O", 0.6427, 0.3252, 0.9629], ["O", 0.1026, 0.2627, 0.7672], ["Ta", 0.5776, 0.6688, 0.7425], ["O", 0.8174, 0.6501, 0.6298], ["Ga", 0.2948, 0.359, 0.7575], ["O", 0.6231, 0.3495, 0.8845], ["O", 0.0436, 0.8004, 0.7345], ["O", 0.8303, 0.48, 0.729], ["O", 0.4941, 0.9937, 0.9653], ["O", 0.0004, 0.5166, 0.6282], ["Ga", 0.0675, 0.9141, 0.6537], ["Ta", 0.6712, 0.2089, 0.8864], ["O", 0.1589, 0.3307, 0.6278], ["O", 0.8354, 0.3019, 0.9083], ["Ta", 0.9293, 0.1895, 0.7471], ["Ga", 0.5282, 0.1553, 0.8272], ["O", 0.3251, 0.6854, 0.6287], ["Ga", 0.4335, 0.8493, 0.8437], ["O", 0.2354, 0.8341, 0.8518], ["O", 0.9726, 0.045, 0.7288], ["O", 0.5709, 0.2516, 0.7912], ["O", 0.1492, 0.8141, 0.9645], ["O", 0.2813, 0.0566, 0.7886], ["O", 0.4861, 0.7794, 0.7262], ["Ga", 0.5573, 0.9766, 0.7231], ["O", 0.1509, 0.8244, 0.6311], ["Ta", 0.6786, 0.6911, 0.6625], ["O", 0.8304, 0.5501, 0.7862], ["Ta", 0.1502, 0.6623, 0.9354], ["O", 0.9923, 0.1735, 0.9175], ["O", 0.5169, 0.9904, 0.6298], ["O", 0.0207, 0.0132, 0.6287], ["O", 0.4426, 0.9662, 0.8134], ["O", 0.3101, 0.7749, 0.6795], ["O", 0.6653, 0.3427, 0.6292], ["Ga", 0.7592, 0.1546, 0.6648], ["O", 0.5927, 0.4958, 0.7409], ["O", 0.6796, 0.833, 0.9635], ["O", 0.6002, 0.2485, 0.737], ["O", 0.3229, 0.2156, 0.7391], ["O", 0.6793, 0.5887, 0.9105], ["Ta", 0.7442, 0.3757, 0.7682], ["O", 0.1986, 0.7579, 0.7832], ["Ga", 0.8434, 0.7283, 0.7918], ["Ta", 0.9254, 0.8612, 0.7175], ["O", 0.1712, 0.9714, 0.9069], ["O", 0.8548, 0.1679, 0.9644], ["O", 0.3796, 0.1252, 0.8548], ["O", 0.5401, 0.6983, 0.7791], ["O", 0.3917, 0.4215, 0.7916], ["Ga", 0.1644, 0.6655, 0.6515], ["O", 0.3214, 0.6607, 0.9635], ["O", 0.2282, 0.2815, 0.6846], ["O", 0.3648, 0.513, 0.7297], ["O", 0.0061, 0.4951, 0.9638], ["O", 0.5067, 0.9737, 0.8741], ["Ga", 0.4967, 0.3285, 0.6477], ["O", 0.4163, 0.5557, 0.9083], ["O", 0.4879, 0.1056, 0.9138], ["O", 0.5001, 0.6838, 0.6725], ["O", 0.8411, 0.6819, 0.9649], ["O", 0.1623, 0.6251, 0.7262], ["Ga", 0.211, 0.8003, 0.7445], ["Ta", 0.3155, 0.9813, 0.8839], ["Ga", 0.3306, 0.6358, 0.7035], ["O", 0.3174, 0.8173, 0.9142], ["Ga", 0.9813, 0.3296, 0.9353], ["O", 0.5175, 0.5022, 0.631], ["Ta", 0.9825, 0.4976, 0.7063], ["Ga", 0.3221, 0.4987, 0.9425], ["O", 0.0147, 0.6877, 0.9175], ["Ta", 0.2081, 0.8883, 0.8102], ["Ga", 0.4729, 0.2293, 0.9425]]}, "definitions": "The barrier for holes is the channel's valence edge less the insulator's, and that for electrons is the insulator's conduction edge less the channel's. By our own rule, the glass's valence edge passes over one filled level for every 20 anions, which in oxides usually puts it 0.2 to 0.7 eV under the highest, and with nitrogen can put it further. Its conduction edge passes over up to as many empty levels that are spread over fewer than ten atoms.", "run_times": ["r²SCAN and HSE06 on the channel's crystal (8 atoms): 8 s on 16 vCPUs (Intel Xeon).", "melt, quench and vibrations of the glass with PET-MAD, 6 runs (110 atoms): 1,133 to 1,298 s each on 4 vCPUs (Intel Xeon).", "r²SCAN relaxation of the glass in the DFT code, 6 runs (110 atoms): 248 to 396 s each on 16 vCPUs (AMD EPYC, Intel Xeon).", "levels of the glass in the DFT code, once with HSE06 and twice with dielectric-dependent PBE0, 6 runs (110 atoms): 344 to 570 s each on 16 vCPUs (AMD EPYC).", "melt and quench of the insulator on the channel with PET-MAD, 10 runs (284 atoms): 977 to 1,609 s each on 16 vCPUs (AMD EPYC, Intel Xeon).", "r²SCAN relaxation of the stack in the DFT code, 10 runs (380 atoms): 268 to 787 s each on 16 vCPUs (Intel Xeon)."]}